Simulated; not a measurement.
{"formula": "Nb5AlSn2", "space_group": "I4/mcm", "property": "relaxed structure and formation energy", "method": {"name": "r²SCAN", "program": "dft", "known_error": "On alloys and other crystals with few anions or none in our tests, it missed measured formation enthalpies by 0.05 eV per atom and volumes by 1.5% on average. Its competing phases and elements may have used one too. Put on one zero, their energies agreed within 0.13 meV per atom in nine of ten, but about one magnetic run in fifty ended in another state."}, "notes": ["A learned potential took the relaxation's first steps, and DFT finished it. No distortion of lower symmetry was looked for, except any that an order of spins or orbitals brings, so the crystal may be unstable against one.", "The values with spin–orbit coupling rest on a further run, with no atom moved. All the others leave it out.", "The hull is built from a list of measured and predicted phases of these elements, in the same method. Most of those were relaxed by a learned potential and then loosely by DFT, which in a few left the potential's cell as it was.", "In our tests the cohesive energies of 22 transition metals missed by 0.4 eV per atom on average, and a compound carries its elements' errors in proportion.", "The states at the Fermi level are averaged over about 0.1 eV.", "A label such as Nb1 counts that element's sites, in the structure's order.", "The formation energy is relative to bcc Nb, fcc Al and grey Sn.", "Our list of phases has no other structure of this formula, so none was compared.", "r²SCAN puts grey tin, the reference for Sn, about 0.1 eV per atom too far below white tin, the metal (against the real difference in Mehl et al., arXiv:2010.07168). So a metal's formation energy can be about 0.1 eV too high for each Sn atom, as our fit to measured intermetallics also finds, with a wide scatter. That changes its energy above the hull only where elemental Sn is a competing phase."], "values": {"formation_energy_eV_per_atom": -0.289, "energy_above_hull_meV_per_atom": 0, "cohesive_energy_eV_per_atom": 5.57, "band_gap_eV": 0.0, "states_at_fermi_level_per_eV_per_atom": 0.57, "unenhanced_sommerfeld_coefficient_mJ_per_K2_per_mol_of_atoms": 1.33, "density_g_per_cm3": 8.19, "volume_Å3_per_atom": 18.47, "magnetic_order": "none", "formation_energy_with_spin_orbit_eV_per_atom": -0.291, "band_gap_with_spin_orbit_eV": 0.0, "states_at_fermi_level_with_spin_orbit_per_eV_per_atom": 0.56, "dimensions_of_bonding": 3, "is_polar": false, "nearest_neighbours_Å": {"Al–Al": 2.58, "Nb–Nb": 2.58, "Nb–Al": 2.77, "Nb–Sn": 2.83}, "neighbours": {"Nb1": "10 Nb (2 at 2.58 and 8 at 3.37 Å) and 4 Sn at 2.85 Å", "Nb2": "2 Al at 2.77 Å, 4 Sn (1 at 2.83, 1 at 2.84 and 2 at 3.04 Å) and 9 Nb at 3.00 to 3.46 Å", "Al": "2 Al at 2.58 Å and 8 Nb at 2.77 Å", "Sn": "10 Nb at 2.83 to 3.04 Å"}, "shortest_distances_of_other_pairs_Å": {"Sn–Sn": 3.58}, "lowest_mixture_of_other_formulas": [{"formula": "Nb3Sn", "space_group": "Pm-3n", "share_of_atoms": 0.63, "formation_energy_eV_per_atom": -0.226, "structure_is_from": "the Materials Project"}, {"formula": "Nb6Sn5", "space_group": "Immm", "share_of_atoms": 0.204, "formation_energy_eV_per_atom": -0.183, "structure_is_from": "the Materials Project"}, {"formula": "NbAl3", "space_group": "I4/mmm", "share_of_atoms": 0.167, "formation_energy_eV_per_atom": -0.481, "structure_is_from": "the Materials Project"}], "energy_above_that_mixture_meV_per_atom": -29}, "structure": {"cell": {"a": 10.691, "c": 5.169}, "sites": [["Nb", "4b", 0, 0.5, 0.25], ["Nb", "16k", 0.0715, 0.2175, 0], ["Al", "4a", 0, 0, 0.25], ["Sn", "8h", 0.1683, 0.6683, 0]], "relaxed_in": "r²SCAN", "before_relaxation": {"source": "a calculated one from the Materials Cloud three-dimensional crystals database, as copied in the data set Massive Atomic Diversity", "space_group": "I4/mcm", "cell": {"a": 10.606, "c": 5.134}, "sites": [["Nb", "4b", 0, 0.5, 0.25], ["Nb", "16k", 0.0717, 0.2182, 0], ["Al", "4a", 0, 0, 0.25], ["Sn", "8h", 0.1684, 0.6684, 0]]}}, "notes_on_the_results": {"notes": ["The relaxed crystal is itself among the listed phases, one built by analogy with a form of Nb₅GaSn₂.", "No lower state came from starting with parallel spins."]}, "run_times": {"relaxation_and_ground_state": ["r²SCAN single point, 3 runs (16 atoms): from 11 s (160 k-points, light settings) to 20 s (320 k-points) on 4 vCPUs (AMD EPYC), summing to 44 s.", "r²SCAN single point, 2 runs (16 atoms, 160 k-points, spin-polarised, light settings): 7 to 10 s each on 16 vCPUs (AMD EPYC).", "r²SCAN relaxation (16 atoms, 160 k-points, 6 steps): 12 s on 16 vCPUs (AMD EPYC).", "r²SCAN single point with band energies (16 atoms, 160 k-points, bands at 82 k-points): 13 s on 16 vCPUs (AMD EPYC).", "r²SCAN single point with density of states (16 atoms, 81 k-points, 648-point k-mesh for the density of states): 8 s on 16 vCPUs (AMD EPYC).", "r²SCAN+SOC single point with density of states (16 atoms, 81 k-points, 648-point k-mesh for the density of states): 34 s on 16 vCPUs (AMD EPYC).", "Together these used 25 vCPU-minutes."]}}